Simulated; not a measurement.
{"formula": "La2MnVO6", "space_group": "P2_1/c", "property": "a calculation that gave no result", "of": {"calculation": "magnetocrystalline anisotropy", "settings": {"functional": "r2SCAN", "self-consistent": false}}, "method": {"name": "magnetocrystalline anisotropy, for the crystal as relaxed in r²SCAN+U (U = 1.7 eV on Mn and 1 eV on V)", "program": "dft"}, "notes": ["The remaining notes are on the crystal's structure and ground state.", "In our tests on oxides, the gap in r²SCAN with a U missed measured ones by 0.5 eV on average, and was about as often too wide as too narrow.", "r²SCAN+U can choose the wrong magnetic order, or give one to a crystal that really has none."], "caution": "The crystal's structure or ground state is in some doubt; see the notes after the results.", "structure": {"cell": {"a": 5.586, "b": 5.614, "c": 9.73, "beta": 125.02}, "sites": [["La", "4e", 0.2559, 0.0416, 0.7485], ["Mn", "2a", 0, 0, 0], ["V", "2d", 0.5, 0, 0.5], ["O", "4e", 0.1749, 0.0207, 0.2598], ["O", "4e", 0.2614, 0.6969, 0.0438], ["O", "4e", 0.3537, 0.2248, 0.0466]], "relaxed_in": "r²SCAN+U (U = 1.7 eV on Mn and 1 eV on V)", "starting_structure": "a calculated one from the Materials Project"}, "ground_state": {"method": "r²SCAN+U", "program": "dft", "energy_above_hull_meV_per_atom": 0, "magnetic_order": "ferromagnetic", "kind_of_order_is_decided_in_this_method": false}, "notes_on_the_results": {"notes": ["The anisotropy is not settled, since the spins' response to spin–orbit coupling comes out unstable. An unstable response may be the method's fault, or the calculated collinear order may be no minimum.", "The remaining notes are on the crystal's structure and ground state.", "The magnetic order is undecided, since the lowest states are too close to rank with confidence.", "The gap depends on the order: in r²SCAN+U and on the same k-points, another state, with opposed spins and no net moment, has a gap that is 0.09 eV wider."]}, "run_times": {"this_calculation": ["r²SCAN single point with force-theorem magnetic anisotropy, stopped by an error, 3 runs (20 atoms, 75 k-points, spin-polarised): 47 s to 1.9 min each on 16 vCPUs (AMD EPYC), summing to 3.5 min."]}}